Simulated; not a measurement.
{"formula": "Mg8Rh2Pt", "space_group": "C2/m", "property": "relaxed structure and formation energy", "method": {"name": "r²SCAN", "program": "dft", "known_error": "On alloys and other crystals with few anions or none in our tests, it missed measured formation enthalpies by 0.05 eV per atom and volumes by 1.5% on average. Its competing phases and elements may have used any of our builds. Put on one zero, their energies agreed within 0.13 meV per atom in nine of ten, but about one magnetic run in fifty ended in another state."}, "notes": ["A learned potential took the relaxation's first steps, and DFT finished it. No distortion of lower symmetry was looked for, except any that an order of spins or orbitals brings, so the crystal may be unstable against one.", "The values with spin–orbit coupling rest on a further run, with no atom moved. All the others leave it out.", "The hull is built from a list of measured and predicted phases of these elements, in the same method. Most of those were relaxed by a learned potential and then loosely by DFT, which in a few left the potential's cell as it was.", "In our tests the cohesive energies of 22 transition metals missed by 0.4 eV per atom on average, and a compound carries its elements' errors in proportion.", "The states at the Fermi level are averaged over about 0.1 eV.", "A label such as Mg1 counts that element's sites, in the structure's order.", "The formation energy is relative to hcp Mg, fcc Rh and fcc Pt.", "Our list of phases has no other structure of this formula, so none was compared."], "structure": {"cell": {"a": 14.073, "b": 4.457, "c": 6.797, "beta": 115.76}, "sites": [["Mg", "4i", 0.1201, 0, 0.4429], ["Mg", "4i", 0.1721, 0, 0.9129], ["Mg", "4i", 0.3442, 0, 0.7893], ["Mg", "4i", 0.4676, 0, 0.2684], ["Rh", "4i", 0.2946, 0, 0.348], ["Pt", "2a", 0, 0, 0]], "relaxed_in": "r²SCAN", "before_relaxation": {"source": "a calculated one from the Alexandria database", "space_group": "C2/m", "cell": {"a": 14.596, "b": 4.476, "c": 6.605, "beta": 113.23}, "sites": [["Mg", "4i", 0.1211, 0, 0.4383], ["Mg", "4i", 0.1675, 0, 0.9127], ["Mg", "4i", 0.3318, 0, 0.7771], ["Mg", "4i", 0.4741, 0, 0.2577], ["Rh", "4i", 0.3031, 0, 0.338], ["Pt", "2a", 0, 0, 0]]}}, "values": {"formation_energy_eV_per_atom": -0.432, "energy_above_hull_meV_per_atom": 35, "cohesive_energy_eV_per_atom": 3.18, "band_gap_eV": 0.0, "states_at_fermi_level_per_eV_per_atom": 0.32, "unenhanced_sommerfeld_coefficient_mJ_per_K2_per_mol_of_atoms": 0.76, "density_g_per_cm3": 5.15, "volume_Å3_per_atom": 17.45, "magnetic_order": "none", "formation_energy_with_spin_orbit_eV_per_atom": -0.424, "band_gap_with_spin_orbit_eV": 0.0, "states_at_fermi_level_with_spin_orbit_per_eV_per_atom": 0.33, "dimensions_of_bonding": 3, "is_polar": false, "nearest_neighbours_Å": {"Mg–Rh": 2.64, "Mg–Pt": 2.73}, "neighbours": {"Mg1": "3 Rh (2 at 2.64 and 1 at 2.80 Å), 1 Pt at 2.74 Å and 6 Mg at 2.90 to 3.01 Å", "Mg2": "3 Rh (1 at 2.70 and 2 at 3.01 Å), 1 Pt at 2.73 Å and 8 Mg at 2.87 to 3.09 Å [distorted cuboctahedron]", "Mg3": "3 Rh (1 at 2.77 and 2 at 2.84 Å), 8 Mg at 2.84 to 3.09 Å and 2 Pt at 3.02 Å", "Mg4": "2 Rh at 2.72 and 3.23 Å, 7 Mg at 2.84 to 2.96 Å and 2 Pt at 3.04 Å", "Rh": "11 Mg at 2.64 to 3.23 Å", "Pt": "12 Mg at 2.73 to 3.04 Å [cuboctahedron]"}, "shortest_distances_of_other_pairs_Å": {"Rh–Rh": 3.61, "Rh–Pt": 3.78}, "lowest_mixture_of_other_formulas": [{"formula": "Mg2Rh", "space_group": "I4/mmm", "share_of_atoms": 0.482, "formation_energy_eV_per_atom": -0.429, "structure_is_from": "the Materials Project"}, {"formula": "Mg3Pt", "space_group": "P6_3cm", "share_of_atoms": 0.364, "formation_energy_eV_per_atom": -0.62, "structure_is_from": "the Materials Project"}, {"formula": "Mg44Rh7", "space_group": "F-43m", "share_of_atoms": 0.154, "formation_energy_eV_per_atom": -0.228, "structure_is_from": "the Materials Project"}], "energy_above_that_mixture_meV_per_atom": 35}, "notes_on_the_results": {"notes": ["No lower state came from starting with parallel or opposed spins."]}, "run_times": {"relaxation_and_ground_state": ["The learned potential PET-MAD, first guess at the structure, which DFT may not use (11 atoms): 13 s on 4 vCPUs (AMD EPYC).", "r²SCAN single point, 5 runs (11 atoms): from 13 s (192 k-points, light settings) to 17 s (240 k-points, light settings) on 4 vCPUs (AMD EPYC), summing to 74 s.", "r²SCAN single point, 8 runs: from 9 s (11 atoms, 192 k-points, spin-polarised, light settings) to 26 s (22 atoms, 96 k-points, spin-polarised, light settings) on 16 vCPUs (AMD EPYC), summing to 2.3 min.", "r²SCAN relaxation, 2 runs (11 atoms): 16 s (192 k-points, 7 steps) and 19 s (480 k-points, 6 steps) on 16 vCPUs (AMD EPYC).", "r²SCAN single point with band energies (11 atoms, 243 k-points, bands at 368 k-points): 15 s on 16 vCPUs (AMD EPYC).", "r²SCAN single point with density of states (11 atoms, 135 k-points, 1,080-point k-mesh for the density of states): 13 s on 16 vCPUs (AMD EPYC).", "r²SCAN+SOC single point with density of states (11 atoms, 135 k-points, 1,080-point k-mesh for the density of states): 47 s on 16 vCPUs (AMD EPYC).", "Together these used 72 vCPU-minutes."]}}